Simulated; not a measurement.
{"step": "SiH3OC(CH3)(CHC(CH3)(O))* → SiH2OC(CH3)(CHC(CH3)(O))* + H*", "face": "ScSi(010)", "about": "Part of a network of reactions for the thermal atomic layer deposition of ScSi on itself. The slab was cut from the crystal at rev-vdW-DF2's lattice (a = 3.975, b = 9.870, c = 3.658 Å), and is 7.6 Å thick, with its lowest 50% of atoms held and Sc and Si outermost. In rev-vdW-DF2 it had the lowest surface energy of 26 endings of 9 low-index faces that aren't polar, each in its smallest cell, at chemical potentials midway between those of the film's equilibria with its two neighbouring solids. In rev-vdW-DF2's tests of this slab with Cl, CO and an adatom, a finer k-mesh than the energies' moved an energy of adsorption by up to 0.01 eV (0.6%), a wider cell (where the site was the same) by 0.007 eV (0.3%), and more held layers by 0.02 eV (1.1%), where the percentages are of those energies' mean size. Its low work function can bring the program's warning of density in the vacuum, but 7.5 Å more vacuum moved the energies of HN(CH₃)₂, CH₃ and Br by at most 0.001 eV (0.1% of their binding).", "method": "Plane-wave PAW DFT in our DFT code. rev-vdW-DF2 made the structures and vibrations, from starts that learned potentials proposed, and r²SCAN+rVV10, optB88-vdW and RPBE are single points on those structures. optB88-vdW is close kin to rev-vdW-DF2, so their agreement shows little, and RPBE has no dispersion, so it binds large fragments too weakly. A star marks what is adsorbed. Each fragment is alone in its cell on a clean face, where a film that grows is crowded and rough. Energies are electronic, with no zero-point energy unless they say so. The slab is Sc32Si32, with its lowest 32 atoms held, in a cell of 1.16 nm² by 25 Å, with a dipole correction. Its k-mesh is 2×2 shifted for structures and 3×3 for energies, which are extrapolated from a Gaussian smearing of 0.2 eV. Each energy had a search for lower electronic states. rev-vdW-DF2's also tested for a magnet, and the other methods have spin only where it found one. Wavenumbers are with the slab held still, so by the reduced mass the stretch of a bond to one of its atoms is too low, by up to about half where that atom is much the lighter. Reactants and products are each at their lowest found, and apart, from runs that aren't among those timed here. For a metal complex that any cycle doses, a whole silane, H2, O2, O3 and N2O, that is only among the forms in which it lands from the gas. Free molecules and solids were relaxed in rev-vdW-DF2 too, in cells and meshes of their own, and each method has one cutoff for them and the slab. Atoms count as bonded within 1.22 times the sum of their covalent radii plus 0.1 Å, and hollows of different stacking aren't told apart.", "search": "The learned potential PET-MAD began 18 scans and 40 guesses with the bonds half made, and refined the lowest, which it also tried at 24 other places. Another learned potential climbed from 32 copies of the lowest tops. DFT tried 4 of the lowest paths, and a lower one may exist. Moves between sites and conformers are taken to be faster than the step. One calculator jumped between all these structures, which is the likely cause of any warning on its trajectory's energy.", "known_errors": ["Against 15 barriers of small molecules on Ru, Rh, Ir and NiAl, derived from measurements (three are those of functionals that match molecular beams, one of them RPBE), the mean absolute error was 0.41 eV (46% of the mean size) in rev-vdW-DF2, 0.50 (55%) in r²SCAN+rVV10, 0.35 (39%) in optB88-vdW and 0.16 (18%) in RPBE. On average rev-vdW-DF2 put the 7 from the gas 0.56 eV (77%) too low, the 5 splittings on the surface 0.29 eV (31%) too low and the 3 recombinations 0.28 eV (22%) too high. In rev-vdW-DF2, 29 differences between them of over 0.2 eV (0.87 on average) were 58% off, and 86% had the right sign. So rev-vdW-DF2 missed our pass mark (0.2 eV and 25%, with differences under 50% off and 85% right in sign). RPBE met it. Trends between faces are barely tested. No measured case had a halogen, a precursor or a large ligand, or was on Mo or a silicide.", "A random 162 steps were searched again on PET-MAD alone, about three times as hard and from another seed. In rev-vdW-DF2 its top was over 0.1 eV lower (about 14% of a typical barrier) in 24, and that much higher in 11. Only 10 of the lower ones were converged saddles that lead to the products, and those were at most 0.5 eV lower.", "As a test of the program alone, VASP made r²SCAN+rVV10 single points on the same structures for 1099 steps of smaller fragments without spin. Its barriers differed from our DFT code's by a mean 0.004 eV (0.6% of their mean size), and by at most 0.03."], "outcome": "The top is a saddle that was converged on DFT's forces, with a negative curvature along its mode. DFT relaxations from its two sides gave the structures before and after it. Those could stop at 0.05 eV/Å, so either may be a shelf and no true minimum.", "top_above_the_reactants_eV": {"rev-vdW-DF2": 0.46, "r²SCAN+rVV10": 0.52, "optB88-vdW": 0.41, "RPBE": 0.5, "range": "0.11 eV, 23% of their mean size (0.11 eV without RPBE)"}, "top_above_the_free_molecule_eV": {"rev-vdW-DF2": -3.02, "r²SCAN+rVV10": -3.1, "optB88-vdW": -3.19, "RPBE": -1.2, "range": "1.99 eV, 76% of their mean size (0.17 eV without RPBE)", "signs": "agree"}, "reaction_energy_eV": {"rev-vdW-DF2": -0.17, "r²SCAN+rVV10": -0.13, "optB88-vdW": -0.24, "RPBE": -0.21, "range": "0.11 eV, 59% of their mean size (0.11 eV without RPBE)", "signs": "agree"}, "rates": {"about": "By transition-state theory, at kT/h over the highest in free energy of the top and the two sides, with no tunnelling, diffusion or count of equivalent paths. Where two fragments meet, a constant is per site, and is to be multiplied by both coverages. The adsorbate's atoms vibrate harmonically on a rigid slab, with imaginary modes and those under 50 cm⁻¹ raised to that, which understates the entropy of what is loosely bound.", "°C": [200, 300, 400], "forward": {"rev-vdW-DF2_zero_point_change_to_the_top_eV": -0.1, "rev-vdW-DF2_prefactor_over_the_top_at_300_°C_per_s": "1.3e+13", "log10_rate_constant_per_s": {"rev-vdW-DF2": [9.3, 10.0, 10.5], "r²SCAN+rVV10": [8.6, 9.4, 10.1], "optB88-vdW": [9.7, 10.4, 10.9], "RPBE": [8.8, 9.6, 10.2], "range": [1.1, 1.0, 0.8], "range_without_RPBE": [1.1, 1.0, 0.8]}}, "backward": {"rev-vdW-DF2_zero_point_change_to_the_top_eV": -0.05, "rev-vdW-DF2_prefactor_over_the_top_at_300_°C_per_s": "7.8e+12", "log10_rate_constant_per_s": {"rev-vdW-DF2": [6.6, 7.8, 8.6], "r²SCAN+rVV10": [6.4, 7.6, 8.4], "optB88-vdW": [6.3, 7.5, 8.4], "RPBE": [5.8, 7.1, 8.0], "range": [0.8, 0.7, 0.6], "range_without_RPBE": [0.3, 0.3, 0.2]}}, "from_the_gas": {"about": "Of an ideal gas that is trapped at every collision, and then either leaves or takes this step, on 15 sites a nm².", "collisions_per_site_and_s_at_10_Pa": [7100.0, 6400.0, 5900.0], "log10_chance_per_collision": {"rev-vdW-DF2": [0.0, 0.0, 0.0], "r²SCAN+rVV10": [0.0, 0.0, 0.0], "optB88-vdW": [0.0, 0.0, 0.0], "RPBE": [0.0, 0.0, 0.0], "range": [0.0, 0.0, 0.0], "range_without_RPBE": [0.0, 0.0, 0.0]}}}, "in_rev-vdW-DF2": {"apart": {"SiH3OC(CH3)(CHC(CH3)(O))*": "C to 1 Sc (×3); O to 1 Sc (×2); C to 2 Sc; H to 1 Sc (×3); Si to 2 Sc and 1 Si", "SiH2OC(CH3)(CHC(CH3)(O))*": "C to 1 Sc (×3); O to 2 Sc; C to 2 Sc; O to 1 Sc; Si to 2 Sc; H to 1 Sc", "H*": "H to 2 Sc"}, "along_the_path": {"before": {"eV_against_the_top_on_the_structures_mesh": -0.36, "parting_Si15–H17_Å": 1.68, "bonded": "O to 1 Sc (×2); C to 1 Sc (×2); C to 2 Sc; H to 1 Sc (×3); Si to 2 Sc and 1 Si"}, "top": {"eV_against_the_top_on_the_structures_mesh": 0.0, "parting_Si15–H17_Å": 2.83, "bonded": "O to 1 Sc (×2); C to 1 Sc (×2); C to 2 Sc; Si to 2 Sc and 1 Si; H to 1 Sc (×2)"}, "after": {"eV_against_the_top_on_the_structures_mesh": -0.37, "parting_Si15–H17_Å": 4.0, "bonded": "O to 1 Sc (×2); C to 1 Sc (×2); C to 2 Sc; H to 1 Sc (×2); Si to 2 Sc and 1 Si; H to 2 Sc"}}, "at_the_top": {"bonds_to_the_slab_Å": {"O6–Sc(s)": [2.04], "C7–Sc(s)": [2.67], "C9–Sc(s)": [2.37, 2.53], "C10–Sc(s)": [2.51], "O14–Sc(s)": [2.27], "Si15–Sc(s)": [2.79, 3.04], "Si15–Si(s)": [2.85], "H16–Sc(s)": [2.09], "H17–Sc(s)": [1.91]}, "own_bonds_Å": {"C1–C5": 1.51, "C5–O6": 1.33, "C5–C7": 1.39, "C7–C9": 1.48, "C9–C10": 1.51, "C9–O14": 1.46, "O14–Si15": 1.78, "Si15–H16": 1.59, "Si15–H18": 1.51}, "bader_charge_e": -2.36, "bader_charges_e": {"C1": -0.05, "C5": 0.59, "O6": -1.22, "C7": -0.14, "C9": 0.08, "C10": -0.09, "O14": -1.31, "Si15": 1.56}, "work_function_eV": {"clean": 2.93, "with_it": 3.62}, "d_band_centre_of_the_bonded_atoms_when_clean_eV": 1.38, "largest_move_of_a_slab_atom_Å": 0.43, "wavenumbers_cm-1": "198i 81 102 107 119 172 184 207 225 250 263 282 287 301 319 356 374 434 448 491 540 572 622 697 734 744 806 902 933 979 984 989 1058 1107 1154 1196 1265 1314 1339 1347 1390 1406 1460 1478 1514 1653 2042 2735 2736 2896 2942 2946 3001 3022", "structure_Å": "C1 0.00 0.00 2.89; H2 0.45 1.00 3.01; H3 0.64 -0.65 2.24; H4 0.07 -0.52 3.86; C5 -1.43 0.03 2.40; O6 -1.90 -1.13 1.97; C7 -2.15 1.22 2.45; H8 -1.63 2.06 2.91; C9 -3.54 1.49 2.03; C10 -4.63 0.60 2.59; H11 -5.64 0.80 2.16; H12 -4.76 0.73 3.68; H13 -4.36 -0.47 2.44; O14 -3.77 2.92 2.22; Si15 -5.36 3.72 2.13; H16 -4.69 5.16 2.04; H17 -7.79 2.28 2.00; H18 -5.69 3.71 3.60; Sc(s) -1.93 -2.24 0.26; Sc(s) -2.53 2.79 0.32; Sc(s) -4.72 0.36 0.09; Si(s) -5.05 2.97 -0.60; Sc(s) -5.31 5.63 0.10; Sc(s) -7.64 3.02 0.25"}}, "doubts": ["Some of these results are doubtful; see the notes after them."], "notes_on_the_results": {"doubts": ["On PET-MAD the molecule broke as it landed in 15 of 112 tries, so it probably also has a faster way to split than this one."]}, "run_times": ["a search for a fragment's poses with the learned potential PET-MAD (82 atoms): 1,501 s on 16 vCPUs (Intel Xeon).", "a search for a step's saddles with the learned potential PET-MAD (82 atoms): 1,394 s on 16 vCPUs (Intel Xeon).", "rev-vdW-DF2 search for a saddle and its ends in our DFT code, with the learned potential PET-MAD choosing the steps, 2 runs (82 atoms): 361 to 978 s each on 16 vCPUs (AMD EPYC, Intel Xeon).", "rev-vdW-DF2 relaxation of a slab in our DFT code (64 atoms): 66 s on 16 vCPUs (Intel Xeon).", "rev-vdW-DF2 single point on a slab in our DFT code, with a search for lower electronic states, 3 runs (64 to 82 atoms): 26 to 242 s each on 16 vCPUs (AMD EPYC, Intel Xeon).", "r²SCAN+rVV10 single point on a slab in our DFT code, with a search for lower electronic states, 2 runs (64 to 82 atoms): 99 to 248 s each on 16 vCPUs (AMD EPYC, Intel Xeon).", "optB88-vdW single point on a slab in our DFT code, with a search for lower electronic states, 2 runs (64 to 82 atoms): 34 to 55 s each on 16 vCPUs (AMD EPYC).", "RPBE single point on a slab in our DFT code, with a search for lower electronic states, 2 runs (64 to 82 atoms): 48 to 93 s each on 16 vCPUs (Intel Xeon).", "searches for saddles and their ends with a learned potential, and not DFT (82 atoms): 24 s on one shared H100.", "rev-vdW-DF2 force constants of an adsorbate by finite differences in our DFT code, 3 runs (82 atoms): 497 to 561 s each on 16 vCPUs (AMD EPYC, Intel Xeon)."]}